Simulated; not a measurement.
{"formula": "V6O11F", "space_group": "Pm", "property": "Bader charges", "method": {"name": "r²SCAN+U (U = 1 eV on V), with Bader's analysis of the density", "program": "our DFT code", "known_error": "In our tests on over 100 crystals, our DFT code's and VASP's mean charges of an element differed by 0.01 e in the median, and by about 0.3 e at most, in perchlorates, where our DFT code's match a calculation with all the electrons."}, "notes": ["Sites are numbered by element in the order of the structure's list, and are given only where an element's atoms differ by 0.05 e or more.", "A Bader charge is not an oxidation state: in a salt it's usually smaller, and in an alloy it also counts how the atoms share the space.", "Our own script averages the atoms' charges, and gives any maximum of the density on a bond between two like atoms of a non-metal or metalloid to those atoms.", "The remaining notes are on the crystal's structure and ground state.", "In our tests on oxides, the gap in r²SCAN with a U missed measured ones by 0.5 eV on average, and was about as often too wide as too narrow.", "r²SCAN+U can choose the wrong magnetic order, or give one to a crystal that really has none.", "With a U, an order of the d orbitals can distort a crystal far more than it really does."], "values": {"mean_charges_e": {"V": 2.2, "O": -1.13, "F": -0.76}, "charges_of_unlike_sites_e": {"V1": 2.22, "V2": 2.21, "V3": 2.22, "V4": 2.09, "V5": 2.22, "V6": 2.22, "O1": -1.16, "O2": -1.15, "O3": -1.14, "O4": -1.14, "O5": -1.14, "O6": -1.13, "O7": -1.13, "O8": -1.13, "O9": -1.13, "O10": -1.1, "O11": -1.09}, "mean_basin_volumes_Å3": {"V": 7.1, "O": 11.6, "F": 10.7}}, "structure": {"cell": {"a": 6.453, "b": 2.982, "c": 9.91, "beta": 108.92}, "sites": [["V", "1a", 0, 0, 0], ["V", "1a", 0.2791, 0, 0.6649], ["V", "1a", 0.6109, 0, 0.3324], ["V", "1b", 0.1408, 0.5, 0.3318], ["V", "1b", 0.5047, 0.5, 0.9973], ["V", "1b", 0.7777, 0.5, 0.6677], ["O", "1a", 0.068, 0, 0.1968], ["O", "1a", 0.198, 0, 0.4684], ["O", "1a", 0.4135, 0, 0.8671], ["O", "1a", 0.5502, 0, 0.138], ["O", "1a", 0.7374, 0, 0.5283], ["O", "1a", 0.8689, 0, 0.799], ["O", "1b", 0.1009, 0.5, 0.6697], ["O", "1b", 0.1818, 0.5, 0.9995], ["O", "1b", 0.4368, 0.5, 0.3331], ["O", "1b", 0.5034, 0.5, 0.6631], ["O", "1b", 0.7772, 0.5, 0.9994], ["F", "1b", 0.8287, 0.5, 0.3339]], "relaxed_in": "r²SCAN+U (U = 1 eV on V)", "starting_structure": "a calculated one from the Alexandria database"}, "ground_state": {"method": "r²SCAN+U", "program": "our DFT code", "energy_above_hull_meV_per_atom": 14, "magnetic_order": "ferromagnetic"}, "notes_on_the_results": {"notes": ["The remaining notes are on the crystal's structure and ground state.", "The crystal's relaxation began in space group Amm2 with 18 atoms in the primitive cell, and didn't keep that symmetry."]}, "run_times": {"this_property": ["Our DFT code, r²SCAN+U single point with Bader charges (18 atoms, 216 k-points, spin-polarised): 33 s on 16 vCPUs (AMD EPYC)."]}}